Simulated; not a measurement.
{"formula": "AgPdO(AsO4)", "space_group": "C2/c", "property": "relaxed structure and formation energy", "method": {"name": "r²SCAN", "program": "dft", "known_error": "On oxides and halides in our tests, it missed measured formation enthalpies by 0.07 eV per atom and volumes by 1% on average. Its competing phases and elements may have used any of our builds. Put on one zero, their energies agreed within 0.13 meV per atom in nine of ten, but about one magnetic run in fifty ended in another state."}, "notes": ["A learned potential took the relaxation's first steps, and DFT finished it. No distortion of lower symmetry was looked for, except any that an order of spins or orbitals brings, so the crystal may be unstable against one.", "The hull is built from a list of measured and predicted phases of these elements, in the same method. Most of those were relaxed by a learned potential and then loosely by DFT, which in a few left the potential's cell as it was.", "In our tests the cohesive energies of 22 transition metals missed by 0.4 eV per atom on average, and a compound carries its elements' errors in proportion.", "A label such as O1 counts that element's sites, in the structure's order.", "Our list of phases has no other structure of this formula, so none was compared.", "r²SCAN puts Cu's and Ag's filled d levels too high, so such a compound's gap is typically 0.8 to 1.5 eV too narrow, and can close."], "caution": "Some of these results are doubtful; see the notes after them.", "structure": {"cell": {"a": 6.736, "b": 8.865, "c": 7.257, "beta": 114.92}, "sites": [["Ag", "4e", 0, 0.332, 0.25], ["Pd", "4a", 0, 0, 0], ["As", "4e", 0, 0.6883, 0.25], ["O", "4e", 0, 0.0897, 0.25], ["O", "8f", 0.1193, 0.2027, 0.6297], ["O", "8f", 0.1852, 0.43, 0.9244]], "relaxed_in": "r²SCAN", "before_relaxation": {"source": "a calculated one from the Alexandria database", "space_group": "C2/c", "cell": {"a": 6.909, "b": 9.006, "c": 7.365, "beta": 114.87}, "sites": [["Ag", "4e", 0, 0.3299, 0.25], ["Pd", "4a", 0, 0, 0], ["As", "4e", 0, 0.6858, 0.25], ["O", "4e", 0, 0.0883, 0.25], ["O", "8f", 0.1183, 0.2052, 0.6277], ["O", "8f", 0.1835, 0.4356, 0.9216]]}}, "values": {"formation_energy_eV_per_atom": -0.745, "energy_above_hull_meV_per_atom": 58, "cohesive_energy_eV_per_atom": 3.75, "band_gap_eV": 0.0, "states_at_fermi_level_per_eV_per_atom": 0.14, "unenhanced_sommerfeld_coefficient_mJ_per_K2_per_mol_of_atoms": 0.33, "density_g_per_cm3": 6.24, "volume_Å3_per_atom": 12.28, "magnetic_order": "none", "dimensions_of_bonding": 3, "is_polar": false, "nearest_neighbours_Å": {"As–O": 1.71, "Pd–O": 1.98, "Ag–O": 2.15}, "neighbours": {"Ag": "7 O at 2.15 to 2.77 Å [2 more O at 3.22 Å]", "Pd": "6 O (2 at 1.98, 2 at 2.03 and 2 at 2.05 Å) [PdO₆ octahedron, angles 85 to 95°]", "As": "4 O at 1.71 Å [AsO₄ tetrahedron, angles 104 to 112°]", "O1": "2 Pd at 1.98 Å and 1 Ag at 2.15 Å", "O2": "1 As at 1.71 Å, 1 Pd at 2.03 Å (As–O–Pd 124°) and 2 Ag at 2.36 and 2.77 Å", "O3": "1 As at 1.71 Å, 1 Pd at 2.05 Å (As–O–Pd 137°) and 1 Ag at 2.51 Å"}, "shortest_distances_of_other_pairs_Å": {"Ag–Pd": 3.42, "Pd–Pd": 3.63}, "lowest_mixture_of_other_formulas": [{"formula": "AgPd3O6", "space_group": "Cmmm", "share_of_atoms": 0.417, "formation_energy_eV_per_atom": -0.489, "structure_is_from": "OQMD"}, {"formula": "AgAs2O6", "space_group": "C2/c", "share_of_atoms": 0.375, "formation_energy_eV_per_atom": -1.049, "structure_is_from": "our own calculations"}, {"formula": "AgAsO3", "space_group": "R-3", "share_of_atoms": 0.208, "formation_energy_eV_per_atom": -0.987, "structure_is_from": "the Materials Project"}], "energy_above_that_mixture_meV_per_atom": 58}, "notes_on_the_results": {"notes": ["The states at the Fermi level are averaged over about 0.1 eV. Its bands overlap so little that this average may be what gives it most of them, so they and the Sommerfeld coefficient are only rough.", "Through its 7 O, Ag shares edges with 2 Ag, 4 Pd and 1 As, and corners with 4 As. Through its 6 O, Pd shares edges with 4 Ag, and corners with 2 Pd (Pd–O–Pd 133°) and 4 As. Through its 4 O, As shares an edge with 1 Ag, and corners with 4 Ag and 4 Pd.", "The formation energy is relative to fcc Ag, fcc Pd (ferromagnetic in r²SCAN, unlike the real metal; the moments lower that metal by about 10 meV per Pd atom), black As (not its usual form) and O₂ molecules.", "No lower state came from starting with parallel or opposed spins.", "Any gap is under 0.05 eV, as the valence and conduction bands touch or nearly do. They are at most 0.04 eV apart."]}, "run_times": {"relaxation_and_ground_state": ["The learned potential PET-MAD, first guess at the structure, which DFT may not use (16 atoms): 15 s on 4 vCPUs (AMD EPYC).", "r²SCAN single point, 5 runs (16 atoms): from 13 s (96 k-points, light settings) to 24 s (48 k-points, spin-polarised) on 4 vCPUs (AMD EPYC), summing to 84 s.", "r²SCAN single point, 14 runs: from 8 s (16 atoms, 96 k-points, spin-polarised, light settings) to 26 s (32 atoms, 60 k-points, spin-polarised, light settings) on 16 vCPUs (AMD EPYC), summing to 3.4 min.", "r²SCAN relaxation (16 atoms, 245 k-points, 7 steps): 21 s on 16 vCPUs (AMD EPYC).", "r²SCAN single point with band energies, 2 runs (16 atoms, 294 k-points): 10 s (bands at 24 k-points) and 19 s (bands at 347 k-points) on 16 vCPUs (AMD EPYC).", "Together these used 75 vCPU-minutes."]}}